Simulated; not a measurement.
{"formula": "K2NpSe3", "space_group": "C2/m", "property": "relaxed structure and formation energy", "method": {"name": "r²SCAN+rVV10", "program": "dft", "known_error": "On compounds of Pa to Cm in our tests, with or without rVV10, it missed over 50 measured formation enthalpies by 0.07 to 0.08 eV per atom and 147 volumes by 2.2% on average."}, "notes": ["A learned potential took the relaxation's first steps, and DFT finished it. No distortion of lower symmetry was looked for, except any that an order of spins or orbitals brings, so the crystal may be unstable against one.", "The values with spin–orbit coupling rest on a further run, with no atom moved and the spins started along c. All the others leave it out. With Pa to Cm we haven't tested the coupling's effect on the formation energy against measurement, and it can differ much between functionals and between programs.", "The hull is built from a list of measured and predicted phases of these elements, in the same method. Most of those were relaxed by a learned potential and then loosely by DFT, which in a few left the potential's cell as it was.", "In our tests the cohesive energies of Th to Cm missed by up to 1 eV per atom.", "A label such as K1 counts that element's sites, in the structure's order.", "The formation energy is relative to bcc K, α-Np and trigonal Se.", "Our list of phases has no other structure of this formula, so none was compared.", "A partly filled 5f shell has several states in r²SCAN, and a calculation can end in one that is up to 0.1 eV per atom above the lowest, with another gap and another ranking of the magnetic orders.", "The moments on neptunium are the spins alone, without the orbital moment, which opposes the spin and is usually as large or larger. The real moments on neptunium, and their order, may be quite different, or they may vanish.", "Neptunium has no stable isotope, so this crystal is radioactive.", "With spin–orbit coupling a gap in r²SCAN+rVV10 is usually too narrow, so it needn't be nearer the real one than the gap without.", "r²SCAN+rVV10 can choose the wrong magnetic order, or give one to a crystal that really has none."], "values": {"formation_energy_eV_per_atom": -1.635, "energy_above_hull_meV_per_atom": 0, "cohesive_energy_eV_per_atom": 4.11, "band_gap_eV": 1.41, "gap_is_direct": false, "least_direct_gap_eV": 1.42, "density_g_per_cm3": 5.03, "volume_Å3_per_atom": 30.41, "magnetic_order": "antiferromagnetic", "kind_of_order_is_decided_in_this_method": true, "net_moment_μB_per_formula_unit": 0.0, "formation_energy_with_spin_orbit_eV_per_atom": -1.629, "band_gap_with_spin_orbit_eV": 1.15, "dimensions_of_bonding": 3, "is_polar": false, "nearest_neighbours_Å": {"Np–Se": 2.85, "K–Se": 3.13}, "neighbours": {"K1": "6 Se (2 at 3.13 and 4 at 3.41 Å) [KSe₆ octahedron, angles 77 to 103°]", "K2": "6 Se (2 at 3.18 and 4 at 3.20 Å) [KSe₆ octahedron, angles 83 to 97°]", "K3": "6 Se (2 at 3.19, 2 at 3.33 and 2 at 3.44 Å) [KSe₆ octahedron, angles 76 to 106°]", "Np": "6 Se (2 at 2.85 and 4 at 2.86 Å) [NpSe₆ octahedron, angles 81 to 97°]", "Se1": "2 Np at 2.86 Å and 4 K (1 at 3.13, 1 at 3.18 and 2 at 3.33 Å)", "Se2": "2 Np at 2.85 and 2.86 Å (98° apart) and 4 K at 3.19 to 3.44 Å"}, "shortest_distances_of_other_pairs_Å": {"K–K": 3.99}, "lowest_mixture_of_other_formulas": [{"formula": "KNpSe2", "space_group": "R-3m", "share_of_atoms": 0.667, "formation_energy_eV_per_atom": -1.807, "structure_is_from": "Alexandria"}, {"formula": "K2Se2", "space_group": "P-62m", "share_of_atoms": 0.333, "formation_energy_eV_per_atom": -1.11, "structure_is_from": "the Materials Project"}], "energy_above_that_mixture_meV_per_atom": -61}, "structure": {"cell": {"a": 7.469, "b": 12.922, "c": 7.967, "beta": 108.38}, "sites": [["K", "2a", 0, 0, 0], ["K", "2d", 0, 0.5, 0.5], ["K", "4g", 0, 0.3456, 0], ["Np", "4h", 0, 0.1678, 0.5], ["Se", "4i", 0.2014, 0, 0.7093], ["Se", "8j", 0.2423, 0.1854, 0.2867]], "relaxed_in": "r²SCAN+rVV10", "before_relaxation": {"source": "a calculated one from the Alexandria database", "space_group": "C2/m", "cell": {"a": 7.55, "b": 13.084, "c": 8.055, "beta": 108.56}, "sites": [["K", "2a", 0, 0, 0], ["K", "2d", 0, 0.5, 0.5], ["K", "4g", 0, 0.3442, 0], ["Np", "4h", 0, 0.1675, 0.5], ["Se", "4i", 0.1973, 0, 0.7058], ["Se", "8j", 0.2423, 0.187, 0.2924]]}}, "notes_on_the_results": {"notes": ["Through its 6 Se, Np shares edges with 3 Np. That count leaves out K.", "The relaxed crystal is itself among the listed phases, one from Alexandria.", "In rougher runs, whose k-points may differ, another magnetic order lies only 0.3 meV per Np below the one that is given, and has a gap in r²SCAN+rVV10 that is about 0.3 eV narrower. Relaxing the crystal in its magnetic order failed or led to another order, so its structure is not its own minimum.", "The band gap is indirect, from a point near k = (0.63, 0.08, −0.54) to the zone-boundary point k = (0.5, 0.5, −0.5). At their nearest, the two edges' k-points lie 0.23 Å⁻¹ apart. The least direct gap lies at the zone-boundary point k = (0.5, 0.5, −0.5). r²SCAN puts the filled 5f levels of neptunium too high and the empty ones too low, so the real gap may be much wider than r²SCAN's. Here k is in the reciprocal axes of the conventional cell."]}, "run_times": {"relaxation_and_ground_state": ["The learned potential PET-OMat, first guess at the structure, which DFT may not use (12 atoms): 8 s on 4 vCPUs (Intel Xeon).", "r²SCAN+rVV10 single point (12 atoms, 3×3×3 k-mesh, spin-polarised): 2.1 min on 4 vCPUs (Intel Xeon).", "r²SCAN+rVV10 single point, 16 runs (spin-polarised): from 15 s (12 atoms, 4×4×4 k-mesh, light settings) to 4.5 min (24 atoms, 32 k-points, light settings) on 16 vCPUs, summing to 26 min.", "r²SCAN+rVV10 relaxation, 4 runs (12 atoms, spin-polarised): from 2.4 min to 6.1 min (both of those: 3×3×3 k-mesh, 4 steps) on 16 vCPUs, summing to 17 min.", "r²SCAN+rVV10 relaxation (12 atoms, 5×5×5 k-mesh, spin-polarised, 4 steps): 5.4 min on 32 vCPUs (AMD EPYC).", "r²SCAN+rVV10 single point with band energies, 7 runs (12 atoms, spin-polarised): from 90 s (3×3×3 k-mesh, bands at 14 k-points) to 7.9 min (5×5×5 k-mesh, bands at 70 k-points) on 16 vCPUs, summing to 22 min.", "r²SCAN+rVV10+SOC single point with band energies, 2 runs (12 atoms, 3×3×3 k-mesh): 4.5 min (bands at 14 k-points) and 19 min (with a search for the band edges over many further k-points) on 16 vCPUs.", "Together these used 27 vCPU-hours."]}}